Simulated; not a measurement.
{"title": "Selective deposition: binding and first reactions of Ru(tmm)(CO)₃ [tricarbonyl(trimethylenemethane)ruthenium] on Ge(100)-(2×1), with one H on each dimer atom", "notation": "A star marks what is bound to the surface. ·H marks a molecule or ligand that has taken up a hydrogen. tmm is trimethylenemethane and CO is carbonyl.", "series": [{"series": "Selective deposition: Ru(tmm)(CO)₃ [tricarbonyl(trimethylenemethane)ruthenium] on each surface", "what_changes": "the surface"}, {"series": "Selective deposition: each precursor on Ge(100)-(2×1), with one H on each dimer atom", "what_changes": "the precursor"}], "method": {"slab": "The slab was cut from the bulk crystal, with 7 atomic layers and an H-capped back. The lowest 2 layers and their H are held. For this record DFT relaxed all but the 32 held atoms of the slab's 80 (Ge₅₆H₂₄), in a periodic cell of 11.31 by 11.31 Å at 90° (1.28 nm²) that is 30 Å high.", "dft": "Plane-wave PAW DFT, with a cutoff of 540 eV (around which the plane waves fade out), a 2×2 mesh of k-points shifted from Γ by 0.5 and 0.5 of a step, Gaussian smearing of 0.01 eV and a dipole correction. Each gas is one molecule in a box, at the same cutoff. Structures were converged on r²SCAN+rVV10's own forces, to 0.03 eV/Å unless a doubt says otherwise, by our optimiser, in which a learned potential only chooses the next point. Each energy is then a single point with a search for lower electronic states, magnetic ones included. The values in HSE06-D3(BJ), optB88-vdW, rev-vdW-DF2 and ωB97M-V are such single points on r²SCAN+rVV10's structures, and not those methods' own minima or saddles. ωB97M-V was run only where r²SCAN+rVV10 gives the slab a gap of over 1.2 eV in all the states concerned.", "search_for_poses": "Poses of the whole molecule were proposed by the learned potential PET-MAD-S 1.6.0 and another learned potential, from 240 starts and by brief heating. DFT relaxed 6 of the lowest. The bound state is the lowest that stayed whole, of those and of the reactions' own starts, and a lower one may exist.", "search_for_reactions": "The sorts of reaction were chosen by rule, from the molecule's groups and the face's sites. Each was searched with the potential PET-MAD (PET-MAD-S 1.6, learned from r²SCAN without spin), with D3(BJ) added, from many docked starts at a few sites of each kind and from the lowest poses, by climbing from half-made bonds and by driving them. A second search with a learned potential proposed further paths. DFT followed the likeliest paths of the likeliest sorts, going by their tops and by how firmly their products are held. A product is its own path's, and a lower one may lie at another site. A saddle has a negative curvature in DFT, and was followed down on both sides. No barrier was searched for between the gas, the bound state and a path's own start. A lower path, or another reaction altogether, may exist.", "warnings": "The optimiser's points go through the program's interface for dynamics, which can warn of a trajectory's energy whenever the search jumps to an unrelated structure. A real change of electronic state at a given structure shows against its single point, and is then listed as a doubt.", "states": "All of these are r²SCAN+rVV10's, unless a key names another method. An atom's number is its place in the cell, and a bonded neighbour is any atom within about 1.3 times the sum of the covalent radii, which at a saddle can be a mere contact. Energies count from the surface before the step, with any arriving gas far away. An imaginary wavenumber is from DFT's curvature along a direction that the optimiser's model gave, so its size is a lower limit. Bader's charges are left out where their basins were doubtful, and on a slab with covalent bonds between like atoms, where their signs can mislead. Löwdin's are on another scale, and are too positive by the electrons that their orbitals miss, as their mean shows. Atoms' moments are Hirshfeld's. A slab's gap and edges are those of the whole thin slab at its k-points, surface states and underside included, so they aren't the material's own. Those points omit Γ, so they can overstate even the slab's gap, and serve only to compare states. Where a molecule has no bound empty level, its LUMO is a state of its box. The dipole is the whole cell's, and is positive where its positive end is on top. Lists of vibrations hold the other atoms still, and so can give a smaller imaginary one. Positions are those of the molecule and the atoms that hold it, with the vacuum along +z."}, "known_errors": ["This method's transition states missed our check against measurements: r²SCAN+rVV10 put 18 of 19, mostly of small molecules on silicon and metals, lower against the gas than experiments do, and was off by 0.38 eV on average (76% of their mean size, or 3.7 decades in a rate at 250 °C), and rev-vdW-DF2 by 0.30 eV (59%). A second check judged r²SCAN+rVV10's mean errors by pass marks that we fixed beforehand. Its measurements are mostly of small molecules, and its desorptions mostly of weakly bound ones, near 200 K. The 55 free-energy barriers to desorption from metals were 22% off, mostly too high, which passes, but is no better than guessing one value for all (rev-vdW-DF2 was 30% off, mostly too low, and misses). Without Au and Ag r²SCAN+rVV10's error is 32%, which would miss. The 31 on bare oxides and graphite were 18% off, which passes (rev-vdW-DF2 was 29% off, and misses). The 20 prefactors of desorption were 1.5 decades off, mostly too high, which only just passes, but is no better than guessing one value for all. The 16 free-energy barriers to a first reaction on metals were 26% off, mostly too low, which misses (rev-vdW-DF2 was 26% off, mostly too low, and misses). The 14 free-energy barriers to a layer's decomposition on metals were 51% off, mostly too high, which misses, and is no better than guessing one value for all (rev-vdW-DF2 was 50% off, and misses). The worst was four times too high, in a perfect layer that left its fragments no free site, and 3 more layers gave no value. The 10 chances that a precursor reacts at a collision were 4.2 decades off, too high in 8, which misses, and is no better than guessing one value for all (rev-vdW-DF2 was 4.0 decades off, too high in 8, and misses). About half of those references are our estimates from the dose that saturates a face, whereas the calculation is for its best site. The 12 chances that H₂ or CH₄ reacts at a collision with a metal were 1.6 decades off, too high in 12, which passes (rev-vdW-DF2 was 1.0 decades off, too high in 10, and passes). The 43 full layers' densities were 27% off, which misses. On metals the outcome was right for 42 of 43 molecules that react on heating, and 18 of 27 that leave whole, which misses. Another 5 of its slowest cases hadn't ended. No rate was checked for a precursor of Mo, Ru or Hf, on a native oxide, or for any precursor on a layer.", "In r²SCAN+rVV10, 39 bound states moved by 0.02 eV on average (1% of the binding), and by 0.2 eV at most. The tops of 34 fastest reactions moved by 0.11 eV (11% of the barrier): four were lower by 0.1 to 0.5 eV, and three were higher, the worst by 0.8 and 1.2 eV. Once a slower reaction's top fell by 0.5 eV, which made it the fastest. Both searches share their potentials and their rules for sites, so they can miss the same path.", "Outside the rates, energies are electronic ones, extrapolated to no smearing, with no zero-point, thermal or entropy terms and no spin–orbit coupling. They hold for this slab and coverage, and the slab's size wasn't varied for this case.", "The face is one ideal slab, without steps, defects or impurities other than any that its description names, and it carries one such molecule in each cell.", "These are calculated steps on ideal slabs, and no forecast of whether or where a film grows, even where the methods agree. A rule that we built on such steps called 22 of 50 published cases of selective deposition rightly (44%), where always saying “no selectivity” gets 25.", "Our H-terminated Ge(100) is taken to keep all its H, but a dimer's loss of H₂ costs only 1.3 eV on average in r²SCAN+rVV10. So a hot face has some bare dimers, whose reactions are left out, and can outweigh those that are given."], "binding": {"value": {"quantity": "adsorption energy, which is negative where it binds. With its sign turned it's the barrier to desorption, if none lies in the way of adsorption", "eV": {"r²SCAN+rVV10": -0.44, "HSE06-D3(BJ)": -0.54, "optB88-vdW": -0.52, "rev-vdW-DF2": -0.35, "ωB97M-V": -0.52}, "agreement": "The slab's 5 methods with dispersion agree on the sign, and span 0.19 eV, or 43% of r²SCAN+rVV10's value."}, "relaxed_poses_above_the_lowest_in_r²SCAN+rVV10_eV": "0.00, 0.00, 0.00, 0.02, 0.03, 0.03. These are the relaxations' own energies, before any search for a lower magnetic state.", "held_by": "no bond or hydrogen bond, going by distances", "shortest_distances_Å": {"its Ru to the face's H": 3.31}, "states": {"the surface alone": {"bonded_neighbours_Å": {"H78": "Ge54 1.54"}, "loewdin_charges_e": {"H78": -0.02, "mean of all atoms": 0.03}, "gap_eV": {"r²SCAN+rVV10": 1.39, "HSE06-D3(BJ)": 1.79}, "band_edges_from_the_vacuum_eV": {"r²SCAN+rVV10": {"highest_filled": -4.93, "lowest_empty": -3.54}, "HSE06-D3(BJ)": {"highest_filled": -5.11, "lowest_empty": -3.32}}, "dipole_e_Å": -0.01}, "the free molecule": {"bonded_neighbours_Å": {"Ru81": "C94 1.91, C92 1.91, C96 1.91, C83 2.08, C82 2.24, C85 2.24, C84 2.24", "C85": "H91 1.08, H90 1.08, C83 1.43, Ru81 2.24"}, "loewdin_charges_e": {"Ru81": 0.76, "C85": -0.45, "mean of all atoms": 0.05}, "homo_lumo_gap_eV": {"r²SCAN+rVV10": 5.03, "HSE06-D3(BJ)": 5.85}}, "the bound molecule": {"bonded_neighbours_Å": {"H78": "Ge54 1.54", "Ru81": "C94 1.91, C96 1.91, C92 1.91, C83 2.08, C85 2.24, C84 2.24, C82 2.24", "C85": "H91 1.08, H90 1.08, C83 1.43, Ru81 2.24"}, "loewdin_charges_e": {"H78": -0.04, "Ru81": 0.76, "C85": -0.45, "mean of all atoms": 0.03}, "gap_eV": {"r²SCAN+rVV10": 1.39, "HSE06-D3(BJ)": 1.79}, "dipole_e_Å": 0.28}}, "vibrations": {"method": "r²SCAN+rVV10, harmonic, with imaginary wavenumbers written as negative", "moving_atoms": "C7H6O3Ru", "zero_point_energy_less_the_reactants_eV": 0.01, "wavenumbers_per_cm": [3223, 3222, 3219, 3130, 3126, 3124, 2108, 2040, 2023, 1506, 1493, 1492, 1367, 1367, 1046, 1045, 988, 967, 926, 898, 897, 824, 821, 794, 763, 568, 554, 552, 488, 486, 473, 469, 468, 440, 433, 432, 391, 350, 349, 114, 104, 98, 95, 88, 83, 50, 38, 32, 30, 19, 8]}, "positions_Å": "Ge54 2.29 9.03 15.24; H78 2.65 8.66 16.69; Ru81 4.23 7.11 19.16; C82 4.63 8.45 20.92; C83 3.26 8.11 20.70; C84 2.92 6.74 20.94; C85 2.67 8.68 19.53; H86 4.97 9.44 20.65; H87 5.17 7.96 21.72; H88 1.92 6.40 20.69; H89 3.42 6.21 21.75; H90 1.67 8.38 19.24; H91 2.98 9.68 19.22; C92 5.55 5.79 19.55; O93 6.34 5.00 19.81; C94 5.24 8.07 17.85; O95 5.82 8.65 17.04; C96 3.26 6.09 17.87; O97 2.66 5.50 17.08"}, "reactions": [{"sort": "addition of the face's Ge–H to its tmm ligand and its Ru", "equation": "Ge–H* + Ru(tmm)(CO)₃ → Ge–Ru(CO)₃(tmm·H)*", "reacting_bonds": {"where_the_path's_search_began": "at a GeH bonded to three Ge, with that group's own hydrogen", "bonds_to_form": ["H74–C82", "Ru81–Ge50"], "bonds_to_break": ["Ge50–H74"], "bonds_free_to_break_or_stay": ["Ru81–C82"]}, "outcome": "One saddle was found on the path. The product has a lower form, which DFT relaxed from another start, and the way to it wasn't calculated. The reaction energy is that form's.", "values": [{"quantity": "barrier, from the bound molecule to the highest saddle", "eV": {"r²SCAN+rVV10": 1.5, "HSE06-D3(BJ)": 1.6, "optB88-vdW": 1.3, "rev-vdW-DF2": 1.28}, "agreement": "The slab's 4 methods with dispersion span 0.32 eV, or 21% of r²SCAN+rVV10's value."}, {"quantity": "energy of the highest saddle, from the reactants apart", "eV": {"r²SCAN+rVV10": 1.06, "HSE06-D3(BJ)": 1.06, "optB88-vdW": 0.78, "rev-vdW-DF2": 0.93}, "agreement": "The slab's 4 methods with dispersion agree on the sign, and span 0.28 eV, or 26% of r²SCAN+rVV10's value."}, {"quantity": "reaction energy with all the products on the surface, from the reactants apart", "eV": {"r²SCAN+rVV10": -1.67, "HSE06-D3(BJ)": -1.88, "optB88-vdW": -1.74, "rev-vdW-DF2": -1.52}, "agreement": "The slab's 4 methods with dispersion agree on the sign, and span 0.36 eV, or 22% of r²SCAN+rVV10's value."}], "states": [{"state": "the path's start", "is": "a minimum", "energy_eV": -0.34, "lengths_Å": {"H74–C82": 2.7, "Ru81–Ge50": 4.7, "Ge50–H74": 1.53, "Ru81–C82": 2.25}, "bonded_neighbours_Å": {"Ge50": "H74 1.53, Ge47 2.44, Ge42 2.44, Ge53 2.49", "H74": "Ge50 1.53", "Ru81": "C96 1.91, C92 1.91, C94 1.91, C83 2.08, C84 2.24, C85 2.24, C82 2.25", "C82": "H87 1.08, H86 1.08, C83 1.43, Ru81 2.25"}, "loewdin_charges_e": {"Ge50": 0.09, "H74": -0.03, "Ru81": 0.76, "C82": -0.45, "mean of all atoms": 0.03}, "gap_eV": {"r²SCAN+rVV10": 1.39, "HSE06-D3(BJ)": 1.79}, "dipole_e_Å": 0.09}, {"state": "the saddle", "is": "a saddle", "energy_eV": 1.06, "lengths_Å": {"H74–C82": 1.28, "Ru81–Ge50": 4.3, "Ge50–H74": 1.93, "Ru81–C82": 2.78}, "angles_deg": {"Ge50–H74–C82": 147, "Ru81–C82–H74": 74, "H74–Ge50–Ru81": 27, "C82–Ru81–Ge50": 46}, "imaginary_wavenumber_per_cm": 1399, "bonded_neighbours_Å": {"Ge50": "H74 1.93, Ge42 2.45, Ge47 2.45, Ge53 2.52", "H74": "C82 1.28, Ge50 1.93", "Ru81": "C96 1.87, C92 1.92, C94 1.93, C83 2.15, C84 2.22, C85 2.22", "C82": "H86 1.09, H87 1.09, H74 1.28, C83 1.46"}, "loewdin_charges_e": {"Ge50": -0.01, "H74": 0.11, "Ru81": 0.74, "C82": -0.4, "mean of all atoms": 0.03}, "moments_muB": {"cell": 0.0, "Ru81": 0.23, "Ge50": -0.15}, "gap_eV": {"r²SCAN+rVV10": 0.67, "HSE06-D3(BJ)": 1.04}, "dipole_e_Å": 0.14}, {"state": "the path's end", "is": "a minimum", "energy_eV": -1.18, "lengths_Å": {"H74–C82": 1.09, "Ru81–Ge50": 2.68, "Ge50–H74": 3.25, "Ru81–C82": 3.28}, "bonded_neighbours_Å": {"Ge50": "Ge47 2.50, Ge53 2.52, Ge42 2.53, Ru81 2.68", "H74": "C82 1.09", "Ru81": "C94 1.89, C92 1.91, C96 1.91, C83 2.25, C85 2.26, C84 2.30, Ge50 2.68", "C82": "H86 1.09, H74 1.09, H87 1.09, C83 1.49"}, "loewdin_charges_e": {"Ge50": -0.12, "H74": 0.18, "Ru81": 0.7, "C82": -0.42, "mean of all atoms": 0.03}, "gap_eV": {"r²SCAN+rVV10": 1.36, "HSE06-D3(BJ)": 1.75}, "dipole_e_Å": 0.28}, {"state": "the settled product", "bonded_neighbours_Å": {"Ge50": "Ge47 2.47, Ge42 2.47, Ge53 2.52, Ru81 2.55", "H74": "C82 1.09", "Ru81": "C96 1.89, C92 1.92, C94 1.93, C83 2.27, C85 2.28, C84 2.29, Ge50 2.55", "C82": "H74 1.09, H87 1.09, H86 1.09, C83 1.50"}, "loewdin_charges_e": {"Ge50": -0.06, "H74": 0.21, "Ru81": 0.65, "C82": -0.45, "mean of all atoms": 0.03}, "gap_eV": {"r²SCAN+rVV10": 1.38, "HSE06-D3(BJ)": 1.78}, "dipole_e_Å": 0.57}], "vibrations_at_its_top": {"method": "r²SCAN+rVV10, harmonic, with imaginary wavenumbers written as negative", "moving_atoms": "C7H7GeO3Ru", "zero_point_energy_less_the_reactants_eV": -0.08, "wavenumbers_per_cm": [3212, 3211, 3134, 3122, 3119, 3051, 2085, 2028, 2027, 1525, 1496, 1491, 1441, 1390, 1360, 1284, 1056, 1030, 1014, 965, 940, 907, 897, 817, 777, 689, 540, 538, 521, 509, 483, 457, 453, 445, 439, 408, 399, 385, 379, 353, 267, 199, 187, 176, 108, 99, 83, 80, 77, 73, 53, 31, 29, 16, 11, 8, -1410]}, "positions_Å": {"the saddle": "Ge42 7.16 7.00 13.99; Ge47 9.97 9.81 13.99; Ge50 8.99 7.98 15.31; Ge53 10.77 6.19 15.28; H74 8.39 8.57 17.05; Ru81 9.04 7.93 19.61; C82 7.61 9.35 17.70; C83 7.55 9.41 19.16; C84 8.58 10.08 19.88; C85 6.88 8.38 19.88; H86 6.68 9.01 17.25; H87 7.96 10.28 17.25; H88 8.42 10.29 20.93; H89 9.22 10.79 19.36; H90 6.67 8.54 20.93; H91 6.18 7.74 19.36; C92 10.88 8.15 19.08; O93 11.98 8.31 18.81; C94 8.83 6.09 19.08; O95 8.67 4.99 18.81; C96 9.40 7.56 21.41; O97 9.63 7.34 22.51", "the settled product": "Ge42 7.18 7.00 14.01; Ge47 9.96 9.79 14.03; Ge50 9.00 7.97 15.38; Ge53 10.77 6.19 15.25; H74 10.54 6.38 19.65; Ru81 8.47 8.55 17.82; C82 9.81 6.86 20.30; C83 8.52 7.14 19.59; C84 7.73 8.25 19.97; C85 8.15 6.38 18.46; H86 9.60 6.16 21.12; H87 10.25 7.75 20.73; H88 6.65 8.22 19.84; H89 8.09 8.90 20.75; H90 8.82 5.61 18.11; H91 7.10 6.19 18.25; C92 10.38 8.53 17.99; O93 11.52 8.54 18.06; C94 6.64 8.48 17.19; O95 5.57 8.45 16.79; C96 8.50 10.43 17.65; O97 8.51 11.57 17.56"}}, {"sort": "loss of its CO to the gas", "equation": "Ru(tmm)(CO)₃ → Ru(tmm)(CO)₂* + CO", "reacting_bonds": {"where_the_path's_search_began": "at a GeH bonded to three Ge", "bonds_to_break": ["Ru81–C94"], "pairs_that_the_search_drew_together": ["Ru81–H77", "Ru81–Ge53"], "bonds_free_to_break_or_stay": ["Ge53–H77"]}, "outcome": "One saddle was found on the path.", "values": [{"quantity": "barrier, from the bound molecule to the highest saddle", "eV": {"r²SCAN+rVV10": 1.65, "HSE06-D3(BJ)": 1.6, "optB88-vdW": 1.51, "rev-vdW-DF2": 1.57, "ωB97M-V": 1.59}, "agreement": "The slab's 5 methods with dispersion span 0.14 eV, or 8% of r²SCAN+rVV10's value."}, {"quantity": "energy of the highest saddle, from the reactants apart", "eV": {"r²SCAN+rVV10": 1.22, "HSE06-D3(BJ)": 1.06, "optB88-vdW": 0.98, "rev-vdW-DF2": 1.22, "ωB97M-V": 1.07}, "agreement": "The slab's 5 methods with dispersion agree on the sign, and span 0.24 eV, or 20% of r²SCAN+rVV10's value."}, {"quantity": "reaction energy with all the products on the surface, from the reactants apart", "eV": {"r²SCAN+rVV10": 0.43, "HSE06-D3(BJ)": 0.17, "optB88-vdW": 0.25, "rev-vdW-DF2": 0.46, "ωB97M-V": 0.11}, "agreement": "The slab's 5 methods with dispersion agree on the sign, and span 0.35 eV, or 81% of r²SCAN+rVV10's value."}, {"quantity": "reaction energy with the by-product in the gas, from the reactants apart", "eV": {"r²SCAN+rVV10": 0.54, "HSE06-D3(BJ)": 0.3, "optB88-vdW": 0.39, "rev-vdW-DF2": 0.56, "ωB97M-V": 0.23}, "agreement": "The slab's 5 methods with dispersion agree on the sign, and span 0.33 eV, or 61% of r²SCAN+rVV10's value."}, {"quantity": "desorption energy of the by-product, which includes the surface's relaxation afterwards, with no barrier searched for", "eV": {"r²SCAN+rVV10": 0.1, "HSE06-D3(BJ)": 0.13, "optB88-vdW": 0.14, "rev-vdW-DF2": 0.09, "ωB97M-V": 0.12}, "agreement": "The slab's 5 methods with dispersion agree on the sign, and span 0.05 eV, or 50% of r²SCAN+rVV10's value."}], "states": [{"state": "the saddle", "is": "a saddle", "energy_eV": 1.22, "lengths_Å": {"Ru81–C94": 2.74, "Ru81–H77": 2.09, "Ru81–Ge53": 3.64, "Ge53–H77": 1.57}, "imaginary_wavenumber_per_cm": 125, "bonded_neighbours_Å": {"Ge53": "H77 1.57, Ge46 2.44, Ge45 2.45, Ge50 2.50", "H77": "Ge53 1.57", "Ru81": "C92 1.88, C96 1.89, C83 2.07, C84 2.14, C82 2.26, C85 2.30", "C94": "O95 1.13"}, "loewdin_charges_e": {"Ge53": 0.13, "H77": -0.08, "Ru81": 0.7, "C94": 0.19, "mean of all atoms": 0.03}, "gap_eV": {"r²SCAN+rVV10": 1.39, "HSE06-D3(BJ)": 1.79}, "dipole_e_Å": -0.14}, {"state": "the path's end", "is": "a minimum", "energy_eV": 0.43, "lengths_Å": {"Ru81–C94": 4.21, "Ru81–H77": 1.66, "Ru81–Ge53": 2.65, "Ge53–H77": 1.84}, "bonded_neighbours_Å": {"Ge53": "H77 1.84, Ge46 2.46, Ge45 2.48, Ge50 2.52, Ru81 2.65", "H77": "Ru81 1.66, Ge53 1.84", "Ru81": "H77 1.66, C96 1.90, C92 1.90, C83 2.08, C84 2.22, C85 2.26, C82 2.26, Ge53 2.65", "C94": "O95 1.13"}, "loewdin_charges_e": {"Ge53": 0.04, "H77": -0.04, "Ru81": 0.7, "C94": 0.26, "mean of all atoms": 0.03}, "gap_eV": {"r²SCAN+rVV10": 1.37, "HSE06-D3(BJ)": 1.77}, "dipole_e_Å": 0.13}, {"state": "the surface after the step", "is": "a minimum", "lengths_Å": {"Ru81–H77": 1.66, "Ru81–Ge53": 2.65, "Ge53–H77": 1.84}, "bonded_neighbours_Å": {"Ge53": "H77 1.84, Ge46 2.46, Ge45 2.48, Ge50 2.52, Ru81 2.65", "H77": "Ru81 1.66, Ge53 1.84", "Ru81": "H77 1.66, C96 1.90, C92 1.90, C83 2.08, C84 2.22, C85 2.25, C82 2.26, Ge53 2.65"}, "loewdin_charges_e": {"Ge53": 0.04, "H77": -0.04, "Ru81": 0.7, "mean of all atoms": 0.03}, "gap_eV": {"r²SCAN+rVV10": 1.37, "HSE06-D3(BJ)": 1.77}, "band_edges_from_the_vacuum_eV": {"r²SCAN+rVV10": {"highest_filled": -4.72, "lowest_empty": -3.35}, "HSE06-D3(BJ)": {"highest_filled": -4.91, "lowest_empty": -3.14}}, "dipole_e_Å": 0.14}]}], "rates": {"about": "Rates are by transition-state theory, from each named method's energies on r²SCAN+rVV10's structures, with a value for each temperature. The spread is the range of the methods' logarithms. rev-vdW-DF2 and optB88-vdW are close kin, so their agreement shows little. Gases are ideal, with their translation, rigid rotation, symmetry number and spin. Calculated vibrations are r²SCAN+rVV10's harmonic ones, of the whole molecule and of the surface's light atoms that it engages. A small imaginary one counts as real, and any under 50 cm⁻¹ is raised to that. Estimated vibrations come from a rule of ours, which turns a gas's rigid motions into soft vibrations and is fitted to calculated ones, so their prefactors are only typical ones. On 919 calculated states, most of them outside that fit, it misses the free energy's thermal part by 12% on average (about 13-fold in a rate at 280 °C), and by far more with bulky ligands, so it's shifted to match a like calculated state where there is one. Every site is taken to cover 0.2 nm², to match the calculated one, to ignore its neighbours and to trap each molecule that strikes it while it's empty. Desorption follows from that by detailed balance. “At once” marks a constant over kT/h, about 10¹³ s⁻¹, where this theory fails and no spread is given. A reaction's rate is how fast an unreacted site is converted for good, if that were its only reaction. A product can fall back until its by-product leaves, or until a further step uses it up, which is assumed to take a second. Only the time that a site spends unreacted is counted, so a rate can exceed that step's. The rate includes the wait for a molecule, so it can't exceed the collisions, and methods that all reach that limit may still differ on the barrier. Tunnelling, other conformers and a weakly bound molecule's free gliding are left out, so the spread isn't the whole error. These are single steps on an ideal face, and not rates of growth.", "celsius": [150, 250, 350, 450], "gas_pressure_Pa": 10, "log10_collisions_with_a_site_per_second": [4.2, 4.2, 4.1, 4.1], "the_whole_molecule": {"vibrations": "calculated", "entropy_of_adsorption_J_per_mol_K_at_250_C_and_1_bar": -171, "desorption": {"log10_rate_constant_per_second": {"r²SCAN+rVV10": ["at once", "at once", "at once", "at once"], "rev-vdW-DF2": ["at once", "at once", "at once", "at once"], "optB88-vdW": [11.9, 12.9, "at once", "at once"], "HSE06-D3(BJ)": [11.7, 12.7, "at once", "at once"], "ωB97M-V": [11.9, 12.9, "at once", "at once"]}}, "log10_share_of_sites_taken_if_it_did_not_react": {"r²SCAN+rVV10": [-8.8, -9.6, -10.1, -10.5], "rev-vdW-DF2": [-9.8, -10.4, -10.8, -11.1], "optB88-vdW": [-7.7, -8.7, -9.4, -9.8], "HSE06-D3(BJ)": [-7.5, -8.6, -9.3, -9.7], "ωB97M-V": [-7.7, -8.7, -9.4, -9.9], "spread": [2.3, 1.8, 1.5, 1.4]}}, "reactions": [{"equation": "Ge–H* + Ru(tmm)(CO)₃ → Ge–Ru(CO)₃(tmm·H)*", "vibrations": "calculated", "over_its_transition_state_from_the_bound_molecule": {"log10_prefactor_per_second_at_250_C": 13.8, "arrhenius_activation_energy_eV_at_250_C": {"r²SCAN+rVV10": 1.45, "rev-vdW-DF2": 1.23, "optB88-vdW": 1.26, "HSE06-D3(BJ)": 1.55}, "log10_rate_constant_per_second": {"r²SCAN+rVV10": [-3.5, -0.2, 2.0, 3.7], "rev-vdW-DF2": [-0.9, 1.9, 3.8, 5.2], "optB88-vdW": [-1.2, 1.7, 3.6, 5.0], "HSE06-D3(BJ)": [-4.7, -1.2, 1.2, 3.0], "spread": [3.8, 3.1, 2.6, 2.2]}}, "log10_reverse_rate_constant_per_second": {"r²SCAN+rVV10": [-16.6, -10.7, -6.8, -3.9], "rev-vdW-DF2": [-13.3, -8.1, -4.5, -1.9], "optB88-vdW": [-14.1, -8.7, -5.1, -2.4], "HSE06-D3(BJ)": [-19.0, -12.7, -8.4, -5.3], "spread": [5.7, 4.6, 3.9, 3.4]}, "log10_chance_that_a_colliding_molecule_reacts_before_it_leaves": {"r²SCAN+rVV10": [-16.5, -14.0, -12.2, -10.9], "rev-vdW-DF2": [-15.0, -12.7, -11.2, -10.0], "optB88-vdW": [-13.1, -11.2, -9.9, -8.9], "HSE06-D3(BJ)": [-16.4, -13.9, -12.2, -10.9], "spread": [3.4, 2.8, 2.3, 2.0]}, "log10_rate_per_site_per_second_if_it_were_the_only_reaction": {"r²SCAN+rVV10": [-12.3, -9.8, -8.1, -6.8], "rev-vdW-DF2": [-10.7, -8.5, -7.0, -5.9], "optB88-vdW": [-8.9, -7.1, -5.8, -4.8], "HSE06-D3(BJ)": [-12.2, -9.7, -8.0, -6.8], "spread": [3.4, 2.7, 2.3, 2.0]}}, {"equation": "Ru(tmm)(CO)₃ → Ru(tmm)(CO)₂* + CO", "vibrations": "calculated and estimated", "over_its_transition_state_from_the_bound_molecule": {"log10_prefactor_per_second_at_250_C": 13.8, "log10_rate_constant_per_second": {"r²SCAN+rVV10": [-5.5, -1.8, 0.7, 2.5], "rev-vdW-DF2": [-4.5, -1.0, 1.4, 3.1], "optB88-vdW": [-3.7, -0.4, 1.9, 3.5], "HSE06-D3(BJ)": [-4.9, -1.3, 1.1, 2.9], "ωB97M-V": [-4.7, -1.2, 1.2, 3.0], "spread": [1.8, 1.4, 1.2, 1.0]}}, "log10_rate_per_site_per_second_if_it_were_the_only_reaction": {"r²SCAN+rVV10": [-14.3, -11.4, -9.4, -8.0], "rev-vdW-DF2": [-14.3, -11.4, -9.4, -8.0], "optB88-vdW": [-11.4, -9.1, -7.5, -6.3], "HSE06-D3(BJ)": [-12.4, -9.9, -8.1, -6.9], "ωB97M-V": [-12.4, -9.9, -8.2, -6.9], "spread": [2.9, 2.3, 1.9, 1.7]}}]}, "run_times": ["placing of the adsorbate's starts, by geometry alone: 4 s on 4 vCPUs (AMD EPYC).", "relaxations with a learned potential, and not DFT, 2 runs (97 atoms): 2 to 58 s each on one shared H100.", "anneals by molecular dynamics, and relaxations with a learned potential, and not DFT, 3 runs (95 to 97 atoms): 42 to 58 s each on one shared H100.", "search for poses with the learned potential PET-MAD-S 1.6.0 and D3 (97 atoms): 1,068 s on 16 vCPUs (AMD EPYC).", "r²SCAN+rVV10 relaxation, with the learned potential PET-MAD choosing the steps, 13 runs (80 to 97 atoms): 57 to 936 s each on 16 vCPUs (AMD EPYC, Intel Xeon).", "r²SCAN+rVV10 single point, with a search for lower electronic states, 18 runs (80 to 97 atoms): 110 to 1,527 s each on 16 vCPUs (AMD EPYC, Intel Xeon).", "r²SCAN+rVV10 relaxation of a molecule in the DFT code, with the learned potential PET-MAD choosing the steps, 2 runs (2 to 17 atoms): 34 to 42 s each on 8 vCPUs (AMD EPYC, Intel Xeon).", "r²SCAN+rVV10 single point of a molecule in the DFT code, with a search for lower electronic states, 2 runs (2 to 17 atoms): 21 to 45 s each on 8 vCPUs (AMD EPYC).", "search for the step's paths with the learned potential PET-MAD and D3(BJ), 2 runs (97 atoms): 1,163 to 3,253 s each on 16 vCPUs (AMD EPYC, Intel Xeon).", "first guesses at the step's saddles with the learned potential PET-MAD and D3(BJ), 2 runs (97 atoms): 191 to 272 s each on 16 vCPUs (AMD EPYC, Intel Xeon).", "searches for saddles and their ends with a learned potential, and not DFT, 6 runs (97 atoms): 7 to 170 s each on one shared H100.", "turning groups about their bonds, with no energies, 2 runs: 2 to 3 s each on 4 vCPUs (AMD EPYC, Intel Xeon).", "checks of the proposed structures with the learned potential PET-MAD and D3(BJ), 2 runs (97 atoms): 78 to 161 s each on 8 vCPUs (AMD EPYC, Intel Xeon).", "r²SCAN+rVV10 search for saddles and their ends in the DFT code, with the learned potential PET-MAD choosing the steps, 3 runs (97 atoms): 3,266 to 18,671 s each on 32 vCPUs (AMD EPYC, Intel Xeon).", "rev-vdW-DF2 single point of a molecule in the DFT code, with a search for lower electronic states, 2 runs (2 to 17 atoms): 28 to 36 s each on 8 vCPUs (AMD EPYC).", "optB88-vdW single point of a molecule in the DFT code, with a search for lower electronic states, 2 runs (2 to 17 atoms): 30 to 38 s each on 8 vCPUs (AMD EPYC).", "HSE06-D3(BJ) single point of a molecule in the DFT code, with a search for lower electronic states (17 atoms): 16 s on one H200.", "rev-vdW-DF2 single point, with a search for lower electronic states, 3 runs (80 to 97 atoms): 137 to 248 s each on 16 vCPUs (Intel Xeon).", "optB88-vdW single point, with a search for lower electronic states, 3 runs (80 to 97 atoms): 107 to 192 s each on 16 vCPUs (AMD EPYC, Intel Xeon).", "HSE06-D3(BJ) single point, with a search for lower electronic states, 3 runs (80 to 97 atoms): 984 to 2,794 s each on 16 vCPUs (Intel Xeon).", "rev-vdW-DF2 single points on 3 structures in the DFT code, with a search for lower electronic states (97 atoms): 499 s on 16 vCPUs (Intel Xeon).", "optB88-vdW single points on 3 structures in the DFT code, with a search for lower electronic states (97 atoms): 400 s on 16 vCPUs (AMD EPYC).", "HSE06-D3(BJ) single points on 3 structures in the DFT code, with a search for lower electronic states (97 atoms): 3,370 s on 32 vCPUs (Intel Xeon).", "ωB97M-V single point of a molecule in the DFT code, with a search for lower electronic states (17 atoms): 24 s on one H200.", "HSE06-D3(BJ) single point of a molecule in the DFT code, with a search for lower electronic states (2 atoms): 31 s on 8 vCPUs (AMD EPYC).", "ωB97M-V single point of a molecule in the DFT code, with a search for lower electronic states (2 atoms): 63 s on 8 vCPUs (AMD EPYC).", "ωB97M-V single point, with a search for lower electronic states (80 atoms): 4,400 s on 16 vCPUs (Intel Xeon).", "rev-vdW-DF2 single points on 4 structures in the DFT code, with a search for lower electronic states (97 atoms): 519 s on 16 vCPUs (AMD EPYC).", "optB88-vdW single points on 4 structures in the DFT code, with a search for lower electronic states (97 atoms): 609 s on 16 vCPUs (AMD EPYC).", "HSE06-D3(BJ) single points on 4 structures in the DFT code, with a search for lower electronic states (97 atoms): 4,490 s on 16 vCPUs (AMD EPYC).", "a run of the DFT code that needed more memory, 3 runs (95 to 97 atoms): 1,077 to 2,620 s each on 16 vCPUs (AMD EPYC).", "ωB97M-V single points on 4 structures in the DFT code, with a search for lower electronic states (97 atoms): 13,392 s on 32 vCPUs (AMD EPYC).", "r²SCAN+rVV10 force constants by finite differences in the DFT code, 13 runs (80 to 97 atoms): 125 to 5,232 s each on 16 vCPUs (AMD EPYC, Intel Xeon).", "r²SCAN+rVV10 force constants by finite differences in the DFT code (17 atoms): 810 s on 8 vCPUs (AMD EPYC).", "ωB97M-V single point, with a search for lower electronic states, 2 runs (97 atoms): 1,722 to 4,908 s each on 32 vCPUs (AMD EPYC, Intel Xeon)."]}